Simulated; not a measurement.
{"formula": "BiCrO3", "space_group": "P2_1/c", "property": "relaxed structure and formation energy", "method": {"name": "r²SCAN+U (U = 1 eV on Cr)", "program": "dft", "known_error": "On oxides and halides with a U in our tests, it missed measured formation enthalpies by 0.03 eV per atom and volumes by 1% on average. Its competing phases and elements may have used any of our builds. Put on one zero, their energies agreed within 0.13 meV per atom in nine of ten, but about one magnetic run in fifty ended in another state."}, "notes": ["A learned potential took the relaxation's first steps, and DFT finished it. No distortion of lower symmetry was looked for, except any that an order of spins or orbitals brings, so the crystal may be unstable against one.", "The values with spin–orbit coupling rest on a further run, with no atom moved and the spins started along c. All the others leave it out. In our tests on four compounds of Pb, formation energies lay 0.12 eV per atom below measured enthalpies on average without the coupling, and 0.03 below with it.", "The hull is built from a list of measured and predicted phases of these elements, in the same method. Most of those were relaxed by a learned potential and then loosely by DFT, which in a few left the potential's cell as it was.", "The energies of the metals with a U, and of O₂, F₂ and Cl₂, each have a shift that is fitted to measured formation enthalpies.", "A label such as O1 counts that element's sites, in the structure's order.", "The formation energy is relative to rhombohedral Bi, Cr's fitted energy and O₂'s fitted energy.", "In our tests on oxides, the gap in r²SCAN with a U missed measured ones by 0.5 eV on average, and was about as often too wide as too narrow.", "With spin–orbit coupling a gap in r²SCAN+U is usually too narrow, so it needn't be nearer the real one than the gap without.", "r²SCAN+U can choose the wrong magnetic order, or give one to a crystal that really has none."], "values": {"formation_energy_eV_per_atom": -1.832, "energy_above_hull_meV_per_atom": 42, "band_gap_eV": 1.92, "gap_is_direct": false, "least_direct_gap_eV": 1.96, "density_g_per_cm3": 8.19, "volume_Å3_per_atom": 12.53, "magnetic_order": "antiferromagnetic", "kind_of_order_is_decided_in_this_method": true, "net_moment_μB_per_formula_unit": 0.0, "formation_energy_with_spin_orbit_eV_per_atom": -1.749, "band_gap_with_spin_orbit_eV": 1.72, "dimensions_of_bonding": 3, "is_polar": false, "nearest_neighbours_Å": {"Cr–O": 1.93, "Bi–O": 2.09}, "neighbours": {"Bi": "5 O at 2.09 to 2.57 Å [1 more O at 3.03 Å]", "Cr": "6 O at 1.93 to 2.04 Å [CrO₆ octahedron, angles 84 to 97°]", "O1": "1 Cr at 1.93 Å and 2 Bi at 2.09 and 2.52 Å", "O2": "2 Cr at 2.02 and 2.04 Å and 2 Bi at 2.24 and 2.25 Å", "O3": "3 Cr (1 at 1.97, 1 at 2.01 and 1 at 2.04 Å) and 1 Bi at 2.57 Å"}, "shortest_distances_of_other_pairs_Å": {"Cr–Cr": 2.9, "Bi–Cr": 3.21, "Bi–Bi": 3.59}, "lowest_mixture_of_other_formulas": [{"formula": "Bi2O3", "space_group": "P2_1/c", "share_of_atoms": 0.5, "formation_energy_eV_per_atom": -1.373, "structure_is_from": "the Materials Project"}, {"formula": "Cr2O3", "space_group": "R-3c", "share_of_atoms": 0.5, "formation_energy_eV_per_atom": -2.375, "structure_is_from": "the Materials Project"}], "energy_above_that_mixture_meV_per_atom": 42}, "measured": ["Measured on BiCrO3 (monoclinic distorted perovskite, C2/c): band gap 1.4 eV (powder, soft X-ray emission and absorption).", "Measured on BiCrO3 (C2/c): band gap 2.7 eV (approximate value).", "Measured on BiCrO3 (perovskite, C2/c): density 8.715 g/cm³ (from unit-cell volume).", "Measured on BiCrO3 (C2/c): saturation moment per atom 0.01 μB (in a saturating field, approximate weak net moment of antiferromagnet, below 120 K).", "Measured on CrBiO3 (C2/c): volume 11.77 Å³/atom (50 K, diffraction).", "Measured on CrBiO3 (C2/c): volume 11.78 Å³/atom (7 K, diffraction)."], "structure": {"cell": {"a": 7.147, "b": 5.035, "c": 7.182, "beta": 104.08}, "sites": [["Bi", "4e", 0.1535, 0.2646, 0.1553], ["Cr", "4e", 0.4251, 0.7531, 0.0571], ["O", "4e", 0.1691, 0.6188, 0.5473], ["O", "4e", 0.3114, 0.0936, 0.4403], ["O", "4e", 0.4388, 0.5667, 0.3117]], "relaxed_in": "r²SCAN+U (U = 1 eV on Cr)", "before_relaxation": {"source": "a calculated one from the Alexandria database", "space_group": "P2_1/c", "cell": {"a": 6.614, "b": 5.348, "c": 7.528, "beta": 99.8}, "sites": [["Bi", "4e", 0.1501, 0.2277, 0.153], ["Cr", "4e", 0.4253, 0.7425, 0.0666], ["O", "4e", 0.1391, 0.6612, 0.5764], ["O", "4e", 0.3031, 0.0813, 0.4463], ["O", "4e", 0.4727, 0.5849, 0.3292]]}}, "notes_on_the_results": {"notes": ["Through its 5 O, Bi shares edges with 1 Bi and 2 Cr, and corners with 2 Bi (Bi–O–Bi 106°) and 5 Cr. Through its 6 O, Cr shares edges with 2 Bi and 2 Cr, and corners with 5 Bi and 4 Cr (Cr–O–Cr 125 to 135°).", "The strongest bonds, judged by their lengths, form a three-dimensional network, which would be layers without the Bi–O bonds of 2.52 Å or more.", "Another structure of this formula, one from the Materials Project in space group Pnma, lies 22 meV per atom below the crystal. That structure has a formation energy of −1.854 eV per atom and 11.7 Å³ per atom, and is listed with 20 atoms in its primitive cell. On its own mesh of k-points, that structure's gap is 2.5 eV in r²SCAN+U (a full calculation may find another magnetic order, and a gap that differs by about 1 eV). The Materials Project or the COD lists a sample in that space group.", "Another structure of this formula, a measured one (COD 4004038) in space group C2/c, lies 22 meV per atom below the crystal.", "Occupations of the d shells' natural orbitals, out of 1 for each spin, with U = 1 eV on Cr: Cr, majority 0.98 × 3, 0.31, 0.30 and minority 0.24 × 2, 0.10, 0.09, 0.08.", "The band gap is indirect, from the zone-boundary point k = (0.5, 0.5, 0) to a point near k = (0.48, 0.28, 0.04). At their nearest, the two edges' k-points lie 0.27 Å⁻¹ apart. The least direct gap lies at a point near k = (0.48, 0.33, −0.01). Here k is in the reciprocal axes of the conventional cell."]}, "run_times": {"relaxation_and_ground_state": ["The learned potential PET-OMat, first guess at the structure, which DFT may not use (20 atoms): 13 s on 4 vCPUs (AMD EPYC).", "r²SCAN+U single point, 9 runs (20 atoms): from 11 s (24 k-points, light settings) to 49 s (36 k-points, spin-polarised) on 4 vCPUs, summing to 2.8 min.", "r²SCAN+U single point, 26 runs (spin-polarised): from 7 s (40 atoms, 12 k-points, light settings) to 46 s (40 atoms, 80 k-points) on 16 vCPUs (AMD EPYC), summing to 5.8 min.", "r²SCAN+U relaxation, 4 runs (spin-polarised): from 12 s (20 atoms, 40 k-points, 2 steps) to 25 s (20 atoms, 36 k-points, 10 steps) on 16 vCPUs (AMD EPYC), summing to 82 s.", "r²SCAN+U single point with band energies, 4 runs (20 atoms, spin-polarised): from 10 s (24 k-points, bands at 15 k-points) to 49 s (168 k-points, bands at 103 k-points) on 16 vCPUs (AMD EPYC), summing to 2.1 min.", "r²SCAN+U+SOC single point with band energies, 2 runs (20 atoms, 24 k-points): 25 s (with a search for the band edges over many further k-points) and 30 s (bands at 15 k-points) on 16 vCPUs (AMD EPYC).", "Together these used 2.9 vCPU-hours."]}}